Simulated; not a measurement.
{"material": "amorphous SiO₂/largely crystalline HfO₂ with an oxide layer of 50% Ca and 50% La", "family": "dipole layers between amorphous silica and largely crystalline hafnia", "design": {"dopant": "Ca", "codopant": "La", "share": 50}, "added_cations_1e14_per_cm2": {"Ca": 3.63, "La": 3.63}, "method": "Learned potentials made this structure. NEP89 quenched the two films, and PET-MAD relaxed them, and then, with every mass set to 25 u, melted the middle of the stack at 5000 K, held it at 3200 K for 4.5 ps, cooled it to 1400 K in 9 ps and then to 100 K, and relaxed it. r²SCAN at 500 eV (PAW, Γ point, dipole correction) then relaxed it for up to 12 steps, towards 0.12 eV/Å. Atoms tagged 0 stayed where the potentials put them, and those tagged 2 moved as one body. The undoped stacks' and crystalline oxides' values were calculated beforehand in the DFT code, with the same PAW files. A threshold shift is the vacuum step of a blank, which is the same stack with a layer of HfO₂, less this stack's.", "check_against_measurements": "This method missed its check: for six elements, differences between mean shifts were 0.32 V off, where 0.25 was allowed and predicting no change gives 0.44. That supports a large change's direction, and not its size. The other quantities are unchecked. No measured shift was compared for Ca.", "limits": "There is no silicon channel, gate metal or fixed charge, and the layer was put at the interface by hand. The potentials have no explicit long-range electrostatics. PET-MAD's energies favour large dipoles more than r²SCAN's do, so it probably exaggerates differences between layers. The slab's free faces can set its gap. The melt's height is fixed by an assumed volume for each oxide, which the added thickness mostly repeats.", "note": "This is one small glass. Its step scatters from glass to glass by 0.6 to 1.2 V, depending on the layer, so only the mean of many is a prediction. A state's shares are as the DFT code divides it among the atoms, and another division would give other shares.", "zero_of_the_shifts": "The blank only adds HfO₂ to HfO₂, which should shift nothing, yet its vacuum step lies 0.26 ± 0.05 V from that of the stack with no layer, for an unknown cause. So the zero of these shifts is unsure by about that much, and those from the blank were mostly more negative than the measured ones.", "threshold_shift_of_all_cells_V": {"mean": -0.722, "standard_error": 0.076, "cells": 127, "mean_from_the_stack_with_no_layer": -0.454}, "r2SCAN": {"vacuum_step_hafnia_less_silica_eV": 0.152, "slab_gap_eV": 3.805, "highest_filled_state_shares": {"Si": 0.0, "O": 0.93, "Hf": 0.07, "Ca": 0.0, "La": 0.0}, "lowest_empty_state_shares": {"Si": 0.16, "O": 0.66, "Hf": 0.03, "Ca": 0.13, "La": 0.03}, "threshold_shift_V": -1.625, "largest_force_left_eV_per_angstrom": 0.098, "dopants": {"Ca": {"effective_coordination_number": 3.89, "oxygen_bond_angstrom": 2.31, "share_of_its_oxygens_on_Si": 0.33, "share_of_its_oxygens_on_Hf": 0.73}, "La": {"effective_coordination_number": 5.74, "oxygen_bond_angstrom": 2.44, "share_of_its_oxygens_on_Si": 0.4, "share_of_its_oxygens_on_Hf": 0.65}}, "Si_O_Si_bridges": 43, "oxygens_on_one_Si": 10, "O_O_bonds": 0}, "structure_from_the_learned_potentials": {"cell_angstrom": [10.5, 10.5, 29.0], "elements": "Si Si O O O O O Si O O Si O O O Si O O O Si O O Si Si O O O O Si O O O O Si O Si O Si O Si O O O O O Si O Si Si Si O O Si Si O O O O O O Si O O O O O Si O Si Si O Si O O O O Hf O Hf Hf Hf O O O O O O Hf Hf Hf O O O Hf Hf Hf O O O O O Hf O O O O Hf Hf O O Hf O Hf O O O Hf Hf O O O Hf Hf O O Hf O Hf Hf O Hf O Hf O O O O O O O O O O O O Ca La O O Ca O O O La Ca O La La O O Ca O O", "tags": "000111010100000011001001000110110001111011011111100000000101101100010110222122122112112112122112112122221111222212121212121111222122111111112222111111111111111111", "positions_angstrom": [[7.484, 8.54, 6.213], [7.099, 0.85, 6.202], [1.597, 6.34, 5.871], [5.629, 0.338, 11.885], [1.891, 4.283, 13.3], [8.224, 9.76, 11.442], [4.735, 9.194, 8.88], [2.432, 7.457, 14.224], [6.748, 2.186, 5.336], [0.192, 0.441, 11.626], [2.865, 2.581, 6.338], [6.34, 3.605, 7.446], [8.898, 7.745, 6.26], [1.711, 3.65, 5.902], [1.023, 4.974, 6.513], [5.766, 0.5, 7.102], [5.159, 5.561, 11.914], [6.565, 4.335, 17.85], [5.43, 6.338, 5.977], [4.28, 2.982, 5.698], [7.626, 1.841, 11.254], [6.027, 9.98, 8.352], [9.657, 0.68, 8.032], [9.832, 2.949, 11.562], [5.428, 6.012, 7.592], [2.886, 7.628, 7.828], [1.308, 4.886, 8.115], [5.199, 4.425, 10.83], [1.44, 6.368, 10.36], [9.919, 5.189, 6.321], [6.703, 0.285, 9.531], [2.22, 7.58, 12.586], [6.574, 5.019, 8.229], [10.076, 2.051, 8.826], [5.82, 3.424, 5.905], [1.577, 2.985, 10.207], [7.064, 0.341, 11.083], [8.898, 10.019, 16.337], [1.54, 7.8, 11.146], [6.456, 7.503, 5.547], [3.75, 1.539, 10.282], [9.981, 4.66, 9.776], [7.07, 8.876, 7.762], [2.309, 8.936, 14.844], [0.609, 5.188, 13.827], [6.521, 4.744, 9.838], [8.47, 2.49, 12.456], [4.509, 1.544, 11.734], [9.813, 9.859, 10.872], [3.097, 2.569, 7.938], [2.08, 8.963, 5.742], [1.762, 10.338, 6.572], [2.645, 7.499, 6.223], [8.332, 1.097, 7.222], [2.472, 10.2, 8.016], [7.482, 9.965, 5.402], [10.321, 6.966, 8.272], [2.525, 8.724, 10.224], [4.007, 6.961, 5.534], [0.549, 5.802, 9.182], [3.495, 1.453, 12.967], [2.395, 1.121, 5.818], [9.591, 10.097, 9.243], [3.938, 4.148, 9.833], [0.201, 0.15, 6.902], [9.241, 6.435, 7.15], [7.943, 5.784, 7.842], [10.462, 3.061, 10.034], [3.154, 8.936, 8.75], [0.011, 8.388, 11.098], [3.061, 2.811, 9.519], [5.884, 4.93, 5.249], [5.67, 4.219, 21.734], [5.672, 7.719, 21.728], [8.198, 0.726, 21.928], [0.67, 7.719, 19.553], [8.195, 7.724, 21.925], [4.414, 0.719, 23.311], [5.775, 0.892, 19.468], [9.663, 4.222, 23.323], [2.944, 7.716, 21.918], [10.176, 5.884, 12.73], [4.282, 5.602, 18.992], [0.423, 0.732, 21.73], [3.784, 3.448, 16.09], [1.645, 5.938, 20.085], [4.415, 4.217, 23.317], [0.339, 0.611, 19.635], [5.748, 2.83, 16.632], [5.704, 2.471, 23.691], [10.047, 6.361, 18.661], [0.419, 4.219, 21.74], [9.664, 7.722, 23.312], [8.216, 9.826, 18.276], [0.504, 4.263, 19.472], [3.264, 2.465, 23.746], [1.433, 0.527, 17.924], [9.188, 4.028, 18.889], [0.455, 9.474, 23.674], [7.859, 2.565, 16.145], [1.832, 9.47, 22.207], [0.422, 7.718, 21.73], [2.948, 0.722, 21.921], [3.265, 9.467, 23.732], [6.949, 5.803, 20.006], [3.079, 9.592, 18.052], [5.584, 4.187, 19.573], [4.703, 2.525, 18.538], [8.514, 5.977, 23.745], [9.667, 0.723, 23.315], [5.674, 0.729, 21.732], [1.828, 2.469, 22.22], [5.748, 1.596, 15.019], [5.703, 9.47, 23.679], [3.669, 0.529, 16.77], [7.08, 5.972, 22.217], [2.409, 2.184, 16.931], [8.195, 4.222, 21.937], [9.135, 1.018, 18.87], [3.265, 5.972, 23.743], [8.212, 5.669, 18.257], [7.082, 9.474, 22.215], [1.265, 2.437, 20.063], [1.388, 1.532, 15.392], [7.507, 0.598, 15.286], [6.733, 2.515, 20.176], [4.412, 7.717, 23.307], [1.827, 5.966, 22.219], [8.516, 9.473, 23.743], [8.208, 4.174, 15.116], [0.454, 5.974, 23.691], [7.08, 2.473, 22.222], [1.756, 9.485, 20.068], [1.669, 8.057, 17.796], [7.389, 7.782, 17.953], [3.8, 6.679, 14.7], [4.304, 8.061, 17.371], [1.604, 3.926, 17.779], [9.794, 9.148, 19.327], [6.965, 9.72, 19.979], [8.516, 2.472, 23.751], [5.703, 5.971, 23.683], [0.456, 2.469, 23.694], [2.944, 4.218, 21.934], [8.517, 5.54, 11.52], [5.513, 7.733, 19.393], [8.69, 1.461, 13.681], [6.617, 0.648, 17.608], [4.317, 10.375, 14.682], [4.333, 9.968, 19.482], [6.439, 9.477, 14.901], [8.254, 5.797, 16.22], [4.293, 4.431, 13.85], [0.614, 9.883, 16.059], [7.886, 3.906, 12.988], [2.869, 5.985, 17.245], [1.138, 1.98, 13.196], [5.247, 3.028, 11.745], [6.131, 4.41, 15.197], [6.331, 7.509, 15.914], [1.264, 6.4, 14.795], [10.218, 4.09, 14.652]]}, "structure_after_r2SCAN": {"cell_angstrom": [10.5, 10.5, 29.0], "elements": "Si Si O O O O O Si O O Si O O O Si O O O Si O O Si Si O O O O Si O O O O Si O Si O Si O Si O O O O O Si O Si Si Si O O Si Si O O O O O O Si O O O O O Si O Si Si O Si O O O O Hf O Hf Hf Hf O O O O O O Hf Hf Hf O O O Hf Hf Hf O O O O O Hf O O O O Hf Hf O O Hf O Hf O O O Hf Hf O O O Hf Hf O O Hf O Hf Hf O Hf O Hf O O O O O O O O O O O O Ca La O O Ca O O O La Ca O La La O O Ca O O", "tags": "000111010100000011001001000110110001111011011111100000000101101100010110222122122112112112122112112122221111222212121212121111222122111111112222111111111111111111", "positions_angstrom": [[7.484, 8.54, 6.213], [7.099, 0.85, 6.202], [1.597, 6.34, 5.871], [5.644, 0.44, 11.884], [1.916, 4.434, 13.182], [8.24, 9.845, 11.445], [4.735, 9.194, 8.88], [2.447, 7.589, 14.161], [6.748, 2.186, 5.336], [0.224, 0.501, 11.568], [2.865, 2.581, 6.338], [6.34, 3.605, 7.446], [8.898, 7.745, 6.26], [1.711, 3.65, 5.902], [1.023, 4.974, 6.513], [5.766, 0.5, 7.102], [5.157, 5.686, 11.825], [6.697, 4.577, 17.717], [5.43, 6.338, 5.977], [4.28, 2.982, 5.698], [7.636, 1.924, 11.187], [6.027, 9.98, 8.352], [9.657, 0.68, 8.032], [9.854, 2.994, 11.522], [5.428, 6.012, 7.592], [2.886, 7.628, 7.828], [1.308, 4.886, 8.115], [5.203, 4.503, 10.8], [1.446, 6.4, 10.337], [9.919, 5.189, 6.321], [6.703, 0.286, 9.527], [2.248, 7.646, 12.527], [6.574, 5.019, 8.229], [10.076, 2.051, 8.826], [5.82, 3.424, 5.905], [1.591, 3.032, 10.179], [7.075, 0.417, 11.076], [8.993, 10.216, 16.217], [1.52, 7.835, 11.12], [6.456, 7.503, 5.547], [3.784, 1.601, 10.273], [9.974, 4.676, 9.74], [7.07, 8.876, 7.762], [2.343, 9.089, 14.724], [0.638, 5.326, 13.728], [6.543, 4.766, 9.826], [8.467, 2.607, 12.386], [4.529, 1.644, 11.73], [9.823, 9.914, 10.863], [3.097, 2.569, 7.938], [2.08, 8.963, 5.742], [1.762, 10.338, 6.572], [2.645, 7.499, 6.223], [8.332, 1.097, 7.222], [2.472, 10.2, 8.016], [7.482, 9.965, 5.402], [10.321, 6.966, 8.272], [2.502, 8.757, 10.203], [4.007, 6.961, 5.534], [0.552, 5.809, 9.181], [3.499, 1.586, 12.944], [2.395, 1.121, 5.818], [9.578, 10.094, 9.227], [3.954, 4.202, 9.788], [0.201, 0.15, 6.902], [9.241, 6.435, 7.15], [7.943, 5.784, 7.842], [10.475, 3.084, 10.008], [3.154, 8.936, 8.75], [-0.005, 8.429, 11.076], [3.078, 2.856, 9.511], [5.884, 4.93, 5.249], [5.818, 4.492, 21.603], [5.82, 7.993, 21.596], [8.346, 0.999, 21.797], [0.777, 7.98, 19.435], [8.343, 7.997, 21.794], [4.562, 0.992, 23.18], [5.912, 1.148, 19.368], [9.811, 4.495, 23.192], [3.092, 7.989, 21.787], [10.183, 6.012, 12.64], [4.438, 5.858, 18.861], [0.571, 1.005, 21.598], [3.854, 3.672, 16.016], [1.787, 6.214, 19.934], [4.563, 4.49, 23.185], [0.434, 0.876, 19.523], [5.823, 3.065, 16.543], [5.851, 2.744, 23.56], [10.177, 6.618, 18.52], [0.567, 4.493, 21.609], [9.812, 7.996, 23.181], [8.345, 10.064, 18.164], [0.616, 4.533, 19.366], [3.412, 2.738, 23.614], [1.528, 0.774, 17.823], [9.297, 4.29, 18.814], [0.603, 9.747, 23.543], [7.921, 2.793, 16.032], [1.98, 9.743, 22.076], [0.569, 7.991, 21.598], [3.096, 0.996, 21.789], [3.413, 9.74, 23.601], [7.098, 6.06, 19.87], [3.186, 9.857, 17.994], [5.737, 4.445, 19.458], [4.836, 2.774, 18.447], [8.662, 6.251, 23.613], [9.815, 0.996, 23.183], [5.822, 1.003, 21.601], [1.976, 2.743, 22.088], [5.795, 1.821, 14.925], [5.851, 9.744, 23.547], [3.766, 0.798, 16.715], [7.228, 6.245, 22.085], [2.453, 2.422, 16.852], [8.343, 4.496, 21.806], [9.256, 1.272, 18.706], [3.413, 6.245, 23.611], [8.345, 5.91, 18.123], [7.23, 9.747, 22.084], [1.388, 2.699, 19.917], [1.455, 1.707, 15.325], [7.548, 0.794, 15.256], [6.88, 2.772, 20.044], [4.56, 7.99, 23.175], [1.975, 6.24, 22.088], [8.664, 9.746, 23.612], [8.252, 4.38, 14.996], [0.602, 6.247, 23.559], [7.227, 2.746, 22.09], [1.892, 9.744, 19.929], [1.751, 8.342, 17.667], [7.512, 8.02, 17.824], [3.804, 6.815, 14.661], [4.396, 8.337, 17.273], [1.684, 4.184, 17.656], [9.903, 9.41, 19.236], [7.11, 9.985, 19.852], [8.664, 2.745, 23.619], [5.851, 6.244, 23.552], [0.603, 2.742, 23.562], [3.092, 4.492, 21.803], [8.493, 5.691, 11.46], [5.655, 7.988, 19.268], [8.722, 1.6, 13.612], [6.731, 0.874, 17.472], [4.368, 10.566, 14.654], [4.482, 10.218, 19.388], [6.482, 9.683, 14.833], [8.378, 6.013, 16.075], [4.317, 4.577, 13.803], [0.701, 10.017, 16.015], [7.897, 4.04, 12.868], [2.951, 6.236, 17.186], [1.132, 2.115, 13.166], [5.263, 3.126, 11.727], [6.195, 4.656, 15.091], [6.425, 7.708, 15.823], [1.267, 6.538, 14.711], [10.262, 4.204, 14.532]]}, "run_times": ["melt and quench of 2 cells with the learned potential PET-MAD, 64 runs (162 atoms): 2,109 to 5,651 s each on 4 vCPUs (AMD EPYC, Intel Xeon).", "r²SCAN relaxation, 128 runs (162 atoms): 99 to 1,797 s each on 16 vCPUs (AMD EPYC, Intel Xeon).", "HSE06 single point, 4 runs (162 atoms): 420 to 709 s each on 16 vCPUs (AMD EPYC)."]}